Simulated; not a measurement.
{"material": "Ag₃In on 3C-SiC(110)", "family": "contacts to silicon carbide", "design": {"semiconductor": "3C-SiC", "face": "(110)", "contact": "Ag3In"}, "name": "Ag₃In on 3C-SiC(110)", "semiconductor": "3C-SiC", "semiconductor_face": "(110)", "contact": "Ag3In", "contact_structure": "relaxed from COD 1510013", "contact_space_group": "Pm-3m", "spin": "none, so any magnetic order is left out", "terminating_element": null, "segregated_element": null, "method": "Periodic cells of alternating semiconductor and contact, each with two interfaces and its own orientation of the contact, which takes the strain. The learned potential PET-MAD chose each cell's endings and arrangement. Our DFT code then relaxed all but the semiconductor's middle in r²SCAN (PAW, 480 eV). A barrier joins r²SCAN's Fermi level to the bulk's HSE06 band edges through the electrostatic potential in that middle, with spin–orbit coupling in the valence edge. It and the interface energy are means of the cell's two interfaces. The interface energy is against the bulk semiconductor and the strained contact, whose strain energy is the learned potential's, at the chemical potentials given, which are in the middle of any range that is left free, and against the pure element for any added atoms. That with no reservoir has each cell at the potentials that favour it least, of those that the two crystals allow. A relaxation has settled once its forces are under 0.12 eV/Å and the next step promises under 0.03 eV, or once they are under 0.35 eV/Å and two steps have gained under 0.03 eV.", "check_against_measurements": {"summary": "This method failed its comparison with measurements on such contacts. Against 8 published barriers of cleanly laid or reacted contacts on bare 6H-SiC, it was 0.39 eV off (root mean square), and 0.18 eV too high on average. Seven more, on oxygen-covered 3C-SiC, were 0.71 eV too low. Over all 15, the difference between two contacts was 0.51 eV off, which is worse than the 0.41 eV of predicting none, and had the right sign in only 12 of 23 pairs that differ by 0.2 eV or more. Most compounds, and interface energies, are unchecked. The calculated gaps are 0.11 to 0.14 eV under the measured ones in Hara's thesis (Kyoto University). So these values are this method's, and aren't known to be a real contact's.", "properties": {}}, "notes": ["every interface is clean and at 0 K; the search lets the outer 3 to 4 Å of each crystal mix, which for a reactive metal can take up most or all of the contact, as that may be only 11 Å thick", "the search is short and can miss the lowest arrangement, and the barriers have no image lowering or band bending", "the k-mesh is shifted to leave out the zone's centre, so states at a band's very edge aren't sampled; a negative barrier means that the Fermi level lies in the band, and its size is rough", "VASP supplied the band edges' small steps from the k-mesh to the true extrema, and the spin–orbit shift"], "electron_barrier_eV": 0.8, "hole_barrier_eV": 1.42, "hse06_band_gap_eV": 2.22, "interface_energy_J_per_m2": 2.2, "interface_energy_with_no_reservoir_J_per_m2": 2.23, "values_are": "means over the cells", "cells_without_a_result": 0, "barrier_standard_error_eV": 0.19, "barrier_standard_error_is": "from the 0.27 eV by which such a contact's cells usually scatter", "chemical_potentials_against_the_elements_eV": {"Si": -0.36, "C": -0.36, "Ag": -0.03, "In": -0.08}, "cells": [{"contact_face": "(110)", "contact_strains_percent": [4.0, 4.0], "area_angstrom2": 53.6, "formula": "C48Ag26In10Si48", "electron_barrier_eV": 0.89, "hole_barrier_eV": 1.33, "interface_energy_J_per_m2": 2.12, "k_mesh": [4, 4, 1], "largest_force_eV_per_angstrom": 0.017, "relaxation_settled": true, "thickest_mixed_layer_angstrom": 0.0, "contact_atoms": 36, "contact_atoms_over_3.6_angstrom_from_the_semiconductors": 20, "structure_from_the_learned_potential": {"lattice_angstrom": [[6.157, 4.354, 0.0], [-6.157, 4.354, 0.0], [1.486, -2.184, 31.704]], "species": ["Ag", "Ag", "In", "In", "Ag", "Ag", "Ag", "Ag", "In", "In", "Ag", "Ag", "Si", "Si", "Si", "Si", "C", "C", "C", "C", "C", "C", "C", "C", "Si", "Si", "Si", "Si", "Si", "C", "Si", "C", "Si", "C", "Si", "C", "Si", "C", "Si", "C", "Si", "C", "Si", "C", "Si", "C", "Si", "C", "Si", "C", "Si", "C", "Si", "C", "Si", "C", "Si", "C", "Si", "C", "Si", "C", "Si", "C", "Si", "C", "Si", "C", "Si", "C", "Si", "C", "Si", "C", "Si", "C", "Si", "C", "Si", "C", "Si", "C", "Si", "C", "Si", "C", "Si", "C", "Si", "C", "Si", "C", "Si", "Si", "Si", "Si", "C", "C", "C", "C", "C", "C", "C", "C", "Si", "Si", "Si", "Si", "Ag", "Ag", "In", "In", "Ag", "Ag", "Ag", "Ag", "In", "In", "Ag", "Ag", "Ag", "Ag", "Ag", "Ag", "Ag", "In", "Ag", "In", "Ag", "Ag", "Ag", "Ag"], "cartesian_positions_angstrom": [[-3.064, 4.274, -12.989], [3.093, 4.274, -12.989], [0.019, 8.688, -12.983], [0.019, 4.334, -12.983], [1.546, 6.605, -11.504], [-1.519, 6.61, -11.502], [1.546, 2.251, -11.504], [-1.519, 2.256, -11.502], [-3.067, 4.59, -10.198], [3.09, 4.59, -10.198], [0.011, 0.306, -10.134], [0.011, 4.66, -10.134], [1.526, 6.577, -8.461], [1.526, 2.223, -8.461], [-1.527, 2.224, -8.459], [-1.527, 6.578, -8.459], [0.0, 7.601, -8.442], [0.0, 3.247, -8.442], [-3.079, 3.244, -8.418], [3.078, 3.244, -8.418], [1.54, 5.434, -6.94], [-4.617, 5.434, -6.94], [4.618, 5.434, -6.94], [-1.54, 5.434, -6.94], [0.001, -0.006, -6.945], [0.001, 4.348, -6.944], [-3.078, 4.353, -6.924], [3.079, 4.354, -6.924], [1.537, 6.533, -5.394], [-0.001, 3.268, -5.387], [-1.538, 6.533, -5.394], [-3.08, 3.265, -5.383], [-1.538, 2.179, -5.394], [3.078, 3.265, -5.383], [1.537, 2.179, -5.394], [-0.001, 7.622, -5.387], [-3.079, 4.354, -3.848], [1.539, 5.442, -3.848], [0.0, 0.0, -3.848], [-1.539, 5.442, -3.848], [0.0, 4.354, -3.848], [-1.539, 1.088, -3.848], [3.079, 4.354, -3.848], [1.539, 1.088, -3.848], [-1.539, 6.531, -2.309], [-3.079, 3.265, -2.309], [1.539, 2.177, -2.309], [0.0, 7.619, -2.309], [1.539, 6.531, -2.309], [0.0, 3.265, -2.309], [-1.539, 2.177, -2.309], [3.079, 3.265, -2.309], [-6.157, 4.354, -0.77], [-1.539, 5.442, -0.77], [3.079, 4.354, -0.77], [1.539, 1.088, -0.77], [-3.079, 4.354, -0.77], [1.539, 5.442, -0.77], [0.0, 4.354, -0.77], [-1.539, 1.088, -0.77], [1.539, 2.177, 0.77], [0.0, 7.619, 0.77], [-1.539, 2.177, 0.77], [3.079, 3.265, 0.77], [-1.539, 6.531, 0.77], [-3.079, 3.265, 0.77], [1.539, 6.531, 0.77], [0.0, 3.265, 0.77], [3.079, 4.354, 2.309], [1.539, 1.088, 2.309], [0.0, 4.354, 2.309], [-1.539, 1.088, 2.309], [-6.157, 4.354, 2.309], [-1.539, 5.442, 2.309], [-3.079, 4.354, 2.309], [1.539, 5.442, 2.309], [-1.539, 2.177, 3.848], [3.079, 3.265, 3.848], [1.539, 6.531, 3.848], [0.0, 3.265, 3.848], [1.539, 2.177, 3.848], [0.0, 7.619, 3.848], [-1.539, 6.531, 3.848], [-3.079, 3.265, 3.848], [0.001, 4.356, 5.394], [-1.54, 1.087, 5.382], [-3.082, 4.355, 5.394], [1.539, 5.444, 5.386], [3.076, 4.355, 5.394], [-4.619, 5.444, 5.386], [0.001, 0.002, 5.394], [-1.541, 5.441, 5.382], [-1.539, 6.528, 6.924], [-1.539, 2.175, 6.924], [1.539, 2.169, 6.946], [1.539, 6.522, 6.946], [-0.0, 3.255, 6.94], [3.08, 3.254, 6.94], [-0.0, 7.609, 6.94], [-3.078, 3.254, 6.94], [-1.54, 5.416, 8.417], [4.618, 5.416, 8.417], [-4.618, 5.42, 8.442], [1.54, 5.42, 8.442], [0.013, 4.397, 8.46], [3.066, 4.397, 8.46], [-3.092, 4.397, 8.46], [0.014, 0.043, 8.46], [1.547, 6.83, 10.138], [1.546, 2.477, 10.138], [-1.529, 6.757, 10.198], [-1.529, 2.404, 10.198], [3.081, 4.42, 11.502], [-3.076, 4.42, 11.502], [0.008, 0.07, 11.505], [0.008, 4.424, 11.505], [1.536, 6.504, 12.98], [1.536, 2.15, 12.98], [-1.547, 2.092, 12.988], [-1.547, 6.446, 12.988], [-0.009, 4.288, 14.412], [3.061, 4.288, 14.411], [-0.009, 8.641, 14.412], [-3.096, 4.288, 14.412], [1.517, 6.465, 15.851], [-1.558, 6.471, 15.852], [1.517, 2.112, 15.851], [-1.558, 2.117, 15.852], [-3.111, 4.287, 17.291], [-0.029, 4.287, 17.295], [3.046, 4.287, 17.291], [-0.029, 8.641, 17.296]]}, "structure_relaxed_in_r2scan": {"lattice_angstrom": [[6.157, 4.354, 0.0], [-6.157, 4.354, 0.0], [1.498, -2.159, 31.653]], "species": ["Ag", "Ag", "In", "In", "Ag", "Ag", "Ag", "Ag", "In", "In", "Ag", "Ag", "Si", "Si", "Si", "Si", "C", "C", "C", "C", "C", "C", "C", "C", "Si", "Si", "Si", "Si", "Si", "C", "Si", "C", "Si", "C", "Si", "C", "Si", "C", "Si", "C", "Si", "C", "Si", "C", "Si", "C", "Si", "C", "Si", "C", "Si", "C", "Si", "C", "Si", "C", "Si", "C", "Si", "C", "Si", "C", "Si", "C", "Si", "C", "Si", "C", "Si", "C", "Si", "C", "Si", "C", "Si", "C", "Si", "C", "Si", "C", "Si", "C", "Si", "C", "Si", "C", "Si", "C", "Si", "C", "Si", "C", "Si", "Si", "Si", "Si", "C", "C", "C", "C", "C", "C", "C", "C", "Si", "Si", "Si", "Si", "Ag", "Ag", "In", "In", "Ag", "Ag", "Ag", "Ag", "In", "In", "Ag", "Ag", "Ag", "Ag", "Ag", "Ag", "Ag", "In", "Ag", "In", "Ag", "Ag", "Ag", "Ag"], "cartesian_positions_angstrom": [[-3.066, 4.25, -12.985], [3.092, 4.25, -12.985], [0.015, 8.67, -12.959], [0.015, 4.316, -12.959], [1.544, 6.61, -11.486], [-1.523, 6.611, -11.485], [1.544, 2.256, -11.486], [-1.523, 2.258, -11.485], [-3.068, 4.599, -10.182], [3.089, 4.599, -10.182], [0.012, 0.306, -10.125], [0.012, 4.66, -10.125], [1.533, 6.583, -8.455], [1.533, 2.23, -8.455], [-1.529, 2.23, -8.454], [-1.529, 6.584, -8.454], [0.002, 7.592, -8.429], [0.002, 3.238, -8.429], [-3.077, 3.245, -8.413], [3.08, 3.245, -8.413], [1.543, 5.434, -6.939], [-4.614, 5.434, -6.94], [4.617, 5.434, -6.939], [-1.54, 5.434, -6.939], [0.001, 0.001, -6.939], [0.001, 4.354, -6.939], [-3.077, 4.353, -6.915], [3.08, 4.353, -6.915], [1.539, 6.534, -5.393], [0.001, 3.267, -5.386], [-1.538, 6.534, -5.393], [-3.078, 3.264, -5.379], [-1.537, 2.18, -5.393], [3.079, 3.264, -5.379], [1.538, 2.18, -5.394], [0.0, 7.62, -5.386], [-3.079, 4.354, -3.848], [1.539, 5.442, -3.848], [0.0, 0.0, -3.848], [-1.539, 5.442, -3.848], [0.0, 4.354, -3.848], [-1.539, 1.088, -3.848], [3.079, 4.354, -3.848], [1.539, 1.088, -3.848], [-1.539, 6.531, -2.309], [-3.079, 3.265, -2.309], [1.539, 2.177, -2.309], [0.0, 7.619, -2.309], [1.539, 6.531, -2.309], [0.0, 3.265, -2.309], [-1.539, 2.177, -2.309], [3.079, 3.265, -2.309], [-6.157, 4.354, -0.77], [-1.539, 5.442, -0.77], [3.079, 4.354, -0.77], [1.539, 1.088, -0.77], [-3.079, 4.354, -0.77], [1.539, 5.442, -0.77], [0.0, 4.354, -0.77], [-1.539, 1.088, -0.77], [1.539, 2.177, 0.77], [0.0, 7.619, 0.77], [-1.539, 2.177, 0.77], [3.079, 3.265, 0.77], [-1.539, 6.531, 0.77], [-3.079, 3.265, 0.77], [1.539, 6.531, 0.77], [0.0, 3.265, 0.77], [3.079, 4.354, 2.309], [1.539, 1.088, 2.309], [0.0, 4.354, 2.309], [-1.539, 1.088, 2.309], [-6.157, 4.354, 2.309], [-1.539, 5.442, 2.309], [-3.079, 4.354, 2.309], [1.539, 5.442, 2.309], [-1.539, 2.177, 3.848], [3.079, 3.265, 3.848], [1.539, 6.531, 3.848], [0.0, 3.265, 3.848], [1.539, 2.177, 3.848], [0.0, 7.619, 3.848], [-1.539, 6.531, 3.848], [-3.079, 3.265, 3.848], [0.001, 4.357, 5.394], [-1.54, 1.087, 5.38], [-3.08, 4.357, 5.394], [1.539, 5.444, 5.387], [3.077, 4.357, 5.394], [-4.618, 5.444, 5.387], [0.001, 0.004, 5.394], [-1.54, 5.441, 5.38], [-1.539, 6.53, 6.916], [-1.54, 2.176, 6.916], [1.539, 2.177, 6.94], [1.538, 6.53, 6.94], [-0.003, 3.256, 6.94], [3.08, 3.256, 6.94], [-0.002, 7.61, 6.94], [-3.077, 3.256, 6.94], [-1.54, 5.422, 8.415], [4.617, 5.422, 8.415], [-4.618, 5.415, 8.432], [1.539, 5.415, 8.432], [0.008, 4.406, 8.456], [3.07, 4.407, 8.456], [-3.087, 4.407, 8.456], [0.008, 0.053, 8.456], [1.541, 6.837, 10.129], [1.541, 2.483, 10.129], [-1.537, 6.776, 10.186], [-1.537, 2.422, 10.186], [3.074, 4.432, 11.493], [-3.083, 4.432, 11.493], [0.006, 0.081, 11.493], [0.006, 4.435, 11.493], [1.533, 6.499, 12.966], [1.533, 2.145, 12.966], [-1.546, 2.078, 12.991], [-1.546, 6.432, 12.991], [-0.003, 4.27, 14.389], [3.056, 4.272, 14.388], [-0.003, 8.624, 14.389], [-3.101, 4.272, 14.388], [1.519, 6.453, 15.832], [-1.558, 6.47, 15.831], [1.519, 2.099, 15.832], [-1.558, 2.116, 15.831], [-3.113, 4.276, 17.276], [-0.017, 4.277, 17.278], [3.044, 4.276, 17.276], [-0.017, 8.631, 17.278]]}}, {"contact_face": "(100)", "contact_strains_percent": [4.0, -1.9], "area_angstrom2": 53.6, "formula": "C52Ag26In12Si52", "electron_barrier_eV": 0.71, "hole_barrier_eV": 1.52, "interface_energy_J_per_m2": 2.28, "k_mesh": [6, 4, 1], "largest_force_eV_per_angstrom": 0.05, "relaxation_settled": true, "thickest_mixed_layer_angstrom": 0.0, "contact_atoms": 38, "contact_atoms_over_3.6_angstrom_from_the_semiconductors": 30, "structure_from_the_learned_potential": {"lattice_angstrom": [[-6.157, 0.0, 0.0], [-3.079, -8.707, 0.0], [-0.013, 0.005, 34.376]], "species": ["Ag", "Ag", "Ag", "Ag", "Ag", "Ag", "In", "Ag", "In", "In", "C", "C", "Si", "Si", "C", "C", "Si", "Si", "Si", "Si", "Si", "Si", "C", "C", "C", "C", "C", "C", "C", "C", "Si", "Si", "Si", "Si", "Si", "C", "Si", "C", "Si", "C", "Si", "C", "Si", "C", "Si", "C", "Si", "C", "Si", "C", "Si", "C", "Si", "C", "Si", "C", "Si", "C", "Si", "C", "Si", "C", "Si", "C", "Si", "C", "Si", "C", "Si", "C", "Si", "C", "Si", "C", "Si", "C", "Si", "C", "Si", "C", "Si", "C", "Si", "C", "Si", "C", "Si", "C", "Si", "C", "Si", "C", "Si", "C", "Si", "C", "Si", "C", "Si", "Si", "Si", "C", "C", "C", "C", "Si", "Si", "Si", "C", "C", "C", "Si", "Si", "C", "In", "In", "Ag", "In", "Ag", "Ag", "Ag", "Ag", "Ag", "Ag", "Ag", "In", "Ag", "In", "Ag", "In", "Ag", "Ag", "Ag", "Ag", "Ag", "Ag", "Ag", "In", "Ag", "In", "Ag", "In"], "cartesian_positions_angstrom": [[-6.142, -1.774, -14.001], [-3.07, -1.771, -13.999], [-3.072, -7.556, -13.802], [-6.151, -7.554, -13.801], [-6.107, -4.627, -13.64], [-3.121, -4.626, -13.636], [-7.692, -6.178, -11.737], [-4.614, -6.119, -11.708], [-1.522, -1.784, -11.69], [-4.601, -1.769, -11.682], [-4.62, -7.614, -10.022], [-4.618, -3.289, -10.01], [-3.076, -4.321, -10.013], [-6.16, -4.32, -10.012], [-1.539, -3.273, -10.0], [-7.698, -7.629, -9.993], [-3.092, -8.641, -9.969], [-6.148, -8.641, -9.97], [-4.618, -6.531, -8.501], [-4.618, -2.187, -8.478], [-7.697, -6.528, -8.476], [-1.539, -2.181, -8.475], [-3.078, -5.443, -8.481], [-6.158, -5.443, -8.481], [-3.08, -1.096, -8.471], [-6.155, -1.096, -8.47], [-4.618, -7.613, -6.936], [-4.618, -3.267, -6.93], [-7.696, -7.615, -6.928], [-1.539, -3.266, -6.929], [-6.157, -4.353, -6.934], [-3.078, -4.353, -6.934], [-6.156, -8.702, -6.93], [-3.079, -8.702, -6.93], [-7.696, -6.529, -5.389], [-6.157, -1.087, -5.39], [-4.618, -6.531, -5.393], [-3.078, -1.087, -5.39], [-4.618, -2.176, -5.391], [-6.157, -5.442, -5.391], [-1.539, -2.177, -5.39], [-3.079, -5.442, -5.391], [-6.157, -4.354, -3.848], [-7.696, -7.619, -3.848], [-3.079, -4.354, -3.848], [-4.618, -7.619, -3.848], [-3.079, 0.0, -3.848], [-4.618, -3.265, -3.848], [0.0, 0.0, -3.848], [-1.539, -3.265, -3.848], [-4.618, -2.177, -2.309], [-6.157, -5.442, -2.309], [-1.539, -2.177, -2.309], [-3.079, -5.442, -2.309], [-4.618, -6.531, -2.309], [-3.079, -1.088, -2.309], [-7.696, -6.531, -2.309], [-6.157, -1.088, -2.309], [-3.079, 0.0, -0.77], [-4.618, -3.265, -0.77], [0.0, 0.0, -0.77], [-1.539, -3.265, -0.77], [-3.079, -4.354, -0.77], [-4.618, -7.619, -0.77], [-6.157, -4.354, -0.77], [-7.696, -7.619, -0.77], [-4.618, -6.531, 0.77], [-3.079, -1.088, 0.77], [-7.696, -6.531, 0.77], [-6.157, -1.088, 0.77], [-1.539, -2.177, 0.77], [-3.079, -5.442, 0.77], [-4.618, -2.177, 0.77], [-6.157, -5.442, 0.77], [-3.079, -4.354, 2.309], [-4.618, -7.619, 2.309], [-6.157, -4.354, 2.309], [-7.696, -7.619, 2.309], [0.0, 0.0, 2.309], [-1.539, -3.265, 2.309], [-3.079, 0.0, 2.309], [-4.618, -3.265, 2.309], [-1.539, -2.177, 3.848], [-3.079, -5.442, 3.848], [-4.618, -2.177, 3.848], [-6.157, -5.442, 3.848], [-7.696, -6.531, 3.848], [-6.157, -1.088, 3.848], [-4.618, -6.531, 3.848], [-3.079, -1.088, 3.848], [-0.002, 0.004, 5.39], [-1.54, -3.267, 5.385], [-3.077, 0.004, 5.39], [-4.617, -3.268, 5.386], [-6.157, -4.354, 5.392], [-7.697, -7.617, 5.386], [-3.078, -4.355, 5.393], [-4.618, -7.613, 5.392], [-7.696, -6.53, 6.934], [-1.54, -2.184, 6.934], [-4.618, -2.188, 6.936], [-6.156, -1.098, 6.93], [-3.08, -1.098, 6.93], [-6.158, -5.446, 6.937], [-3.078, -5.447, 6.939], [-4.618, -6.534, 6.96], [-3.091, -8.647, 8.434], [-6.147, -8.647, 8.434], [-7.698, -7.632, 8.448], [-1.54, -3.28, 8.455], [-4.618, -3.294, 8.465], [-6.159, -4.326, 8.469], [-3.077, -4.326, 8.47], [-4.619, -7.618, 8.479], [-4.613, -1.783, 10.14], [-1.534, -1.798, 10.148], [-4.614, -6.118, 10.166], [-7.692, -6.195, 10.197], [-3.117, -4.618, 12.086], [-6.111, -4.618, 12.086], [-6.148, -7.553, 12.258], [-3.078, -7.552, 12.26], [-3.079, -1.761, 12.455], [-6.151, -1.764, 12.455], [-1.539, -3.269, 14.345], [-4.614, -3.263, 14.349], [-4.616, -0.276, 14.397], [-1.535, -0.268, 14.373], [-4.618, -6.096, 14.317], [-7.692, -6.094, 14.314], [-6.156, -4.669, 16.415], [-6.168, -1.769, 16.416], [-3.067, -1.769, 16.416], [-6.154, -7.545, 16.415], [-3.081, -7.544, 16.415], [-3.078, -4.67, 16.414], [-1.542, -3.27, 18.488], [-4.617, -3.264, 18.48], [-4.62, -0.277, 18.437], [-1.539, -0.266, 18.461], [-4.623, -6.098, 18.514], [-7.699, -6.096, 18.514]]}, "structure_relaxed_in_r2scan": {"lattice_angstrom": [[-6.157, 0.0, 0.0], [-3.079, -8.707, 0.0], [0.0, -0.002, 34.346]], "species": ["Ag", "Ag", "Ag", "Ag", "Ag", "Ag", "In", "Ag", "In", "In", "C", "C", "Si", "Si", "C", "C", "Si", "Si", "Si", "Si", "Si", "Si", "C", "C", "C", "C", "C", "C", "C", "C", "Si", "Si", "Si", "Si", "Si", "C", "Si", "C", "Si", "C", "Si", "C", "Si", "C", "Si", "C", "Si", "C", "Si", "C", "Si", "C", "Si", "C", "Si", "C", "Si", "C", "Si", "C", "Si", "C", "Si", "C", "Si", "C", "Si", "C", "Si", "C", "Si", "C", "Si", "C", "Si", "C", "Si", "C", "Si", "C", "Si", "C", "Si", "C", "Si", "C", "Si", "C", "Si", "C", "Si", "C", "Si", "C", "Si", "C", "Si", "C", "Si", "Si", "Si", "C", "C", "C", "C", "Si", "Si", "Si", "C", "C", "C", "Si", "Si", "C", "In", "In", "Ag", "In", "Ag", "Ag", "Ag", "Ag", "Ag", "Ag", "Ag", "In", "Ag", "In", "Ag", "In", "Ag", "Ag", "Ag", "Ag", "Ag", "Ag", "Ag", "In", "Ag", "In", "Ag", "In"], "cartesian_positions_angstrom": [[-6.147, -1.76, -13.989], [-3.089, -1.762, -13.982], [-3.073, -7.552, -13.801], [-6.174, -7.55, -13.813], [-6.131, -4.617, -13.639], [-3.131, -4.622, -13.645], [-7.716, -6.151, -11.717], [-4.645, -6.147, -11.735], [-1.531, -1.794, -11.684], [-4.616, -1.788, -11.669], [-4.616, -7.633, -10.031], [-4.61, -3.277, -10.007], [-3.062, -4.314, -10.025], [-6.157, -4.316, -10.028], [-1.531, -3.25, -9.995], [-7.694, -7.636, -10.016], [-3.086, -8.652, -9.966], [-6.145, -8.65, -9.966], [-4.615, -6.538, -8.504], [-4.614, -2.189, -8.465], [-7.693, -6.533, -8.479], [-1.535, -2.177, -8.462], [-3.075, -5.445, -8.493], [-6.155, -5.445, -8.493], [-3.08, -1.093, -8.462], [-6.149, -1.093, -8.462], [-4.616, -7.613, -6.937], [-4.616, -3.271, -6.927], [-7.695, -7.614, -6.931], [-1.538, -3.268, -6.927], [-6.156, -4.357, -6.937], [-3.077, -4.357, -6.937], [-6.155, -8.703, -6.926], [-3.076, -8.703, -6.925], [-7.695, -6.529, -5.389], [-6.156, -1.089, -5.388], [-4.617, -6.531, -5.392], [-3.078, -1.088, -5.388], [-4.617, -2.179, -5.388], [-6.156, -5.442, -5.393], [-1.538, -2.179, -5.387], [-3.078, -5.442, -5.393], [-6.157, -4.354, -3.848], [-7.696, -7.619, -3.848], [-3.079, -4.354, -3.848], [-4.618, -7.619, -3.848], [-3.079, 0.0, -3.848], [-4.618, -3.265, -3.848], [0.0, 0.0, -3.848], [-1.539, -3.265, -3.848], [-4.618, -2.177, -2.309], [-6.157, -5.442, -2.309], [-1.539, -2.177, -2.309], [-3.079, -5.442, -2.309], [-4.618, -6.531, -2.309], [-3.079, -1.088, -2.309], [-7.696, -6.531, -2.309], [-6.157, -1.088, -2.309], [-3.079, 0.0, -0.77], [-4.618, -3.265, -0.77], [0.0, 0.0, -0.77], [-1.539, -3.265, -0.77], [-3.079, -4.354, -0.77], [-4.618, -7.619, -0.77], [-6.157, -4.354, -0.77], [-7.696, -7.619, -0.77], [-4.618, -6.531, 0.77], [-3.079, -1.088, 0.77], [-7.696, -6.531, 0.77], [-6.157, -1.088, 0.77], [-1.539, -2.177, 0.77], [-3.079, -5.442, 0.77], [-4.618, -2.177, 0.77], [-6.157, -5.442, 0.77], [-3.079, -4.354, 2.309], [-4.618, -7.619, 2.309], [-6.157, -4.354, 2.309], [-7.696, -7.619, 2.309], [0.0, 0.0, 2.309], [-1.539, -3.265, 2.309], [-3.079, 0.0, 2.309], [-4.618, -3.265, 2.309], [-1.539, -2.177, 3.848], [-3.079, -5.442, 3.848], [-4.618, -2.177, 3.848], [-6.157, -5.442, 3.848], [-7.696, -6.531, 3.848], [-6.157, -1.088, 3.848], [-4.618, -6.531, 3.848], [-3.079, -1.088, 3.848], [0.001, 0.006, 5.385], [-1.538, -3.269, 5.386], [-3.077, 0.006, 5.385], [-4.616, -3.271, 5.386], [-6.156, -4.358, 5.394], [-7.695, -7.614, 5.391], [-3.077, -4.358, 5.395], [-4.617, -7.611, 5.395], [-7.693, -6.533, 6.939], [-1.536, -2.178, 6.92], [-4.615, -2.189, 6.924], [-6.15, -1.093, 6.922], [-3.081, -1.093, 6.922], [-6.156, -5.445, 6.95], [-3.075, -5.446, 6.951], [-4.616, -6.538, 6.963], [-3.085, -8.652, 8.426], [-6.144, -8.65, 8.426], [-7.694, -7.636, 8.476], [-1.532, -3.25, 8.454], [-4.611, -3.277, 8.466], [-6.158, -4.317, 8.485], [-3.062, -4.314, 8.483], [-4.615, -7.633, 8.491], [-4.625, -1.79, 10.13], [-1.54, -1.796, 10.145], [-4.647, -6.148, 10.196], [-7.718, -6.149, 10.178], [-3.132, -4.623, 12.108], [-6.131, -4.617, 12.101], [-6.174, -7.549, 12.277], [-3.075, -7.552, 12.265], [-3.094, -1.76, 12.445], [-6.153, -1.76, 12.451], [-1.548, -3.283, 14.347], [-4.625, -3.24, 14.343], [-4.62, -0.283, 14.431], [-1.542, -0.267, 14.329], [-4.618, -6.076, 14.271], [-7.696, -6.1, 14.299], [-6.137, -4.674, 16.406], [-6.198, -1.766, 16.408], [-3.047, -1.771, 16.407], [-6.133, -7.541, 16.407], [-3.109, -7.537, 16.407], [-3.101, -4.678, 16.406], [-1.547, -3.285, 18.466], [-4.623, -3.241, 18.468], [-4.618, -0.283, 18.383], [-1.541, -0.268, 18.485], [-4.619, -6.076, 18.543], [-7.696, -6.1, 18.512]]}}], "run_times": ["structure search with the learned potential PET-MAD, 2 runs (132 to 142 atoms): 650 to 658 s each on 16 vCPUs (AMD EPYC).", "r²SCAN relaxation in our DFT code, 2 runs (132 to 142 atoms): 74 to 138 s each on 16 vCPUs (AMD EPYC).", "r²SCAN single point in our DFT code (132 atoms): 195 s on 16 vCPUs (AMD EPYC).", "r²SCAN single point in our DFT code (142 atoms): 182 s on 16 vCPUs (AMD EPYC)."]}